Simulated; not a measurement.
{"formula": "Ba12Au6Sb", "space_group": "Im-3", "property": "electric field gradients and quadrupole couplings", "method": {"name": "r²SCAN", "program": "dft", "known_error": "In our tests on 74 crystals, 83 quadrupole couplings of various elements lay typically 10% from the measured ones, and within 25% four times in five, though small ones can be far off."}, "notes": ["The gradients are for atoms at rest. Vzz is the tensor's principal value of largest size. A coupling is the size of eQVzz/h, for the isotope's tabulated quadrupole moment Q (Stone, IAEA, INDC(NDS)-0833, 2021). The gradients are calculated with harder PAW data than usual, which can change the gradients at elements other than Au by about a tenth.", "Spin–orbit coupling is left out, which can move the gradients at and beside Au and Sb. In our tests it moved some heavy elements' by next to nothing, and Bi's in Bi₂Se₃ by over half."], "caution": "Some of these results are doubtful; see the notes after them.", "values": {"sites": {"Ba": {"Vzz_1e21_V_per_m2": 4.02, "asymmetry": 0.48, "isotope": "137Ba", "quadrupole_coupling_size_MHz": 22.9, "highest_NQR_line_MHz": 11.9}, "Sb": {"Vzz_1e21_V_per_m2": 0.0}}}, "structure": {"cell": {"a": 11.572}, "sites": [["Ba", "24g", 0, 0.1773, 0.3046], ["Au", "12e", 0.1272, 0, 0.5], ["Sb", "2a", 0, 0, 0]], "relaxed_in": "r²SCAN", "starting_structure": "a calculated one from the Alexandria database"}, "ground_state": {"method": "r²SCAN", "program": "dft", "energy_above_hull_meV_per_atom": 49, "magnetic_order": "none", "kind_of_order_is_decided_in_this_method": false}, "notes_on_the_results": {"notes": ["By Löwdin's projections, Au's d orbitals hold 9.70 electrons, and dxy + dx²−y² − (dxz + dyz)/2 − dz² is −0.01, with z along the axis of Vzz. These counts move charge from anions to cations, so they compare only between sites with like neighbours, and to about 0.03 electron. A positive imbalance makes Vzz more positive, but uneven p orbitals, which aren't counted, often outweigh it.", "At Ba, a coarser mesh of k-points may change the gradient by up to a quarter, or by 0.04 × 10²¹ V/m² where it is small.", "Where the asymmetry is near 1, Vzz's sign and axis say little.", "The remaining notes are on the crystal's structure and ground state.", "No moments are counted, by the atomic spheres and the net moment, but the run that gives the ground state's energy is spin-polarised, which the real crystal may not be. Its spin density's absolute value adds up to 0.20 μB per atom. Other results here may be for a state without spin. A rougher run with a net moment of 2 μB held in the primitive cell lay 5.1 meV per atom lower, so a state with moments probably lies lower."]}, "run_times": {"this_property": ["r²SCAN single point with electric field gradients, 2 runs (19 atoms, 800 eV cutoff): 60 s (256 k-points) and 62 s (5×5×5 k-mesh) on 16 vCPUs (Intel Xeon).", "r²SCAN single point (19 atoms, 5×5×5 k-mesh, spin-polarised): 95 s on 16 vCPUs (Intel Xeon).", "Together these used 58 vCPU-minutes."]}}